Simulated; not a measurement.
{"formula": "MgZnS2", "space_group": "P-4m2", "property": "point defect", "of": {"defect": "Al on Zn's site"}, "method": {"name": "HSE06 supercell at one k-point, with the atoms held where r²SCAN left them after a search in PBEsol, and corrected for its size", "program": "VASP 6.6.1, with our DFT code for the band gap and the permittivities, and pydefect 0.10.1 for the correction", "known_error": "Twenty donors' levels were 0.13 eV from measured ones on average, but the eight deeper than 0.1 eV were 0.3 off and the worst 1.2."}, "notes": ["Charges from +1 to −1 were calculated, in a supercell of 48 atoms whose images lie 10.3 Å apart. There, at one mean-value k-point, away from Γ, VASP relaxed eleven defect structures with PBEsol, and then, with r²SCAN, the best at each charge that the defect held. A relaxation stops, often at its first step in the second functional, once it is predicted to gain under 4 meV more in the first or 8 meV in the second, and that gain is counted. One that runs out of steps may have up to 50 meV left. The size correction (after Kumagai and Oba) uses a static permittivity of 7.2 to 7.5 by axis.", "Only the nearest neighbours are listed, so longer bonds may be left out.", "The remaining notes are on the crystal's structure and ground state.", "The gap in r²SCAN is typically 20 to 30% too narrow, by our tests."], "caution": "Some of these results are doubtful; see the notes after them.", "structure": {"cell": {"a": 3.901, "c": 5.545}, "sites": [["Mg", "1a", 0, 0, 0], ["Zn", "1c", 0.5, 0.5, 0.5], ["S", "2g", 0, 0.5, 0.2626]], "relaxed_in": "r²SCAN", "starting_structure": "a calculated one from the Materials Project"}, "values": {"host_band_gap_eV": 3.81, "stable_charges": [1, 0], "transition_levels": [{"charges": "+1/0", "above_valence_band_eV": 3.75, "below_conduction_band_eV": 0.06, "kind": "shallow donor"}]}, "ground_state": {"method": "r²SCAN", "program": "our DFT code", "energy_above_hull_meV_per_atom": 31, "magnetic_order": "none"}, "notes_on_the_results": {"notes": ["VASP then ran HSE06 on four of the defect's structures and on the perfect cell, with the atoms held. Those are the states that were stable in r²SCAN or might become so, and the hybrid hasn't tested any other charge. The valence-band top is the perfect cell's highest level, moved by r²SCAN's step from its k-point to the true top, and the gap of 3.8 eV is HSE06's by our DFT code.", "As the Fermi level rises through the gap, the defect's charge goes from +1 to 0. (+1/0) is shallow: no deeper state of its electron was found, and a hydrogen-like model with a calculated band mass of 0.24 free-electron masses binds it by roughly 0.06 eV. No negative state was found to be stable in the gap (though the crossing (+1/−1) lies only 0.15 eV inside the conduction band).", "Counting from the valence-band top, the study from r²SCAN's energies, in the same gap, has (+1/0) shallow, about 0.06 eV from the conduction-band bottom by a hydrogen-like model.", "At a charge of +1, it has 4 S at 2.27 Å, where Zn had 4 S at 2.35 Å.", "A shallow level's depth isn't the hybrid's own, since the model takes its mass and permittivity from the study in r²SCAN. HSE06 often makes so wide a gap too narrow, by a few tenths of an eV or, in the widest, by over 2 eV, so levels may lie further from one edge or both than is given, and one just inside the true gap may be missed."]}, "run_times": {"this_property": ["Our DFT code, r²SCAN single point (4 atoms, 96 k-points): 4 s on 4 vCPUs (AMD EPYC).", "Our DFT code, HSE06 single point (4 atoms, 64 k-points): 4 s on 16 vCPUs (AMD EPYC).", "Our DFT code, r²SCAN single point with band energies (4 atoms, 216 k-points, bands at 4 k-points): 5 s on 4 vCPUs (Intel Xeon 6975P-C).", "Our DFT code, r²SCAN DFPT Γ-point phonons, permittivity and Born charges with their ground state (4 atoms, 96 k-points, further k-points of its own for the field's response): 24 s on 4 vCPUs (Intel Xeon 6975P-C).", "pydefect, finite-size charge corrections, 17 runs: 2 to 3 s each on 4 vCPUs, summing to 41 s.", "Its runs, timed or not, include those on the perfect crystal, and the semilocal search for the defect's structures."]}}